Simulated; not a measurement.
{"formula": "Ta5W4Au", "space_group": "P4/mmm", "property": "Bader charges", "method": {"name": "r²SCAN, with Bader's analysis of the density", "program": "our DFT code", "known_error": "In our tests on over 100 crystals, our DFT code's and VASP's mean charges of an element differed by 0.01 e in the median, and by about 0.3 e at most, in perchlorates, where our DFT code's match a calculation with all the electrons."}, "notes": ["Sites are numbered by element in the order of the structure's list, and are given only where an element's atoms differ by 0.05 e or more.", "A Bader charge is not an oxidation state: in a salt it's usually smaller, and in an alloy it also counts how the atoms share the space.", "Our own script averages the atoms' charges, and gives any maximum of the density on a bond between two like atoms of a non-metal or metalloid to those atoms.", "Electrons between the atoms, as in an electride, count as an atom's unless the density has a maximum there.", "The values leave out spin–orbit coupling."], "values": {"mean_charges_e": {"Ta": 0.82, "W": -0.7, "Au": -1.32}, "charges_of_unlike_sites_e": {"Ta1": 0.71, "Ta2": 0.75, "Ta3": 0.96}, "mean_basin_volumes_Å3": {"Ta": 14.7, "W": 18.9, "Au": 21.2}}, "structure": {"cell": {"a": 3.259, "c": 16.043}, "sites": [["Ta", "1a", 0, 0, 0], ["Ta", "2g", 0, 0, 0.1996], ["Ta", "2g", 0, 0, 0.3932], ["W", "2h", 0.5, 0.5, 0.0993], ["W", "2h", 0.5, 0.5, 0.3006], ["Au", "1d", 0.5, 0.5, 0.5]], "relaxed_in": "r²SCAN", "starting_structure": "a calculated one from the Alexandria database"}, "ground_state": {"method": "r²SCAN", "program": "our DFT code", "energy_above_hull_meV_per_atom": 61, "magnetic_order": "none"}, "run_times": {"this_property": ["Our DFT code, r²SCAN single point with Bader charges (10 atoms, 484 k-points): 54 s on 4 vCPUs (Intel Xeon)."]}}